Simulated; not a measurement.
{"formula": "RbH2PO3", "space_group": "P2_1/c", "property": "electric field gradients and quadrupole couplings", "method": {"name": "r²SCAN", "program": "dft", "known_error": "In our tests on 74 crystals, 83 quadrupole couplings of various elements lay typically 10% from the measured ones, and within 25% four times in five, though small ones can be far off."}, "notes": ["The gradients are for atoms at rest. Vzz is the tensor's principal value of largest size. A coupling is the size of eQVzz/h, for the isotope's tabulated quadrupole moment Q (Stone, IAEA, INDC(NDS)-0833, 2021). A site's number counts its element's sites in the structure's order.", "Our tests had no ²H. Where water or a CH₃, NH₃ or NH₄ group turns, a measured coupling is an average, and can be far smaller.", "The remaining notes are on the crystal's structure and ground state.", "The gap in r²SCAN is typically 20 to 30% too narrow, by our tests."], "caution": "Some of these results are doubtful; see the notes after them.", "structure": {"cell": {"a": 7.547, "b": 8.695, "c": 12.535, "beta": 102.59}, "sites": [["Rb", "4e", 0.0531, 0.0192, 0.2305], ["Rb", "4e", 0.3992, 0.2408, 0.4875], ["H", "4e", 0.1945, 0.5906, 0.0187], ["H", "4e", 0.2676, 0.5916, 0.5487], ["H", "4e", 0.2357, 0.1505, 0.6931], ["H", "4e", 0.3704, 0.6384, 0.2444], ["P", "4e", 0.0719, 0.715, 0.0027], ["P", "4e", 0.4738, 0.5022, 0.2529], ["O", "4e", -0.0008, 0.7368, 0.1036], ["O", "4e", 0.062, 0.1891, 0.604], ["O", "4e", 0.1943, 0.6436, 0.4815], ["O", "4e", 0.3297, 0.1291, 0.7612], ["O", "4e", 0.395, 0.0052, 0.1374], ["O", "4e", 0.4497, 0.5149, 0.847]], "relaxed_in": "r²SCAN", "starting_structure": "a measured one from the Crystallography Open Database"}, "values": {"sites": {"Rb1": {"Vzz_1e21_V_per_m2": 2.15, "asymmetry": 0.95, "Vzz_axis": "towards a neighbouring O", "isotope": "87Rb", "quadrupole_coupling_size_MHz": 6.94, "highest_NQR_line_MHz": 3.96}, "Rb2": {"Vzz_1e21_V_per_m2": 3.33, "asymmetry": 0.39, "Vzz_axis": "towards a neighbouring H", "isotope": "87Rb", "quadrupole_coupling_size_MHz": 10.8, "highest_NQR_line_MHz": 5.51}, "H1": {"Vzz_1e21_V_per_m2": 1.67, "asymmetry": 0.01, "isotope": "2H", "quadrupole_coupling_size_MHz": 0.116, "highest_NQR_line_MHz": 0.087}, "H2": {"Vzz_1e21_V_per_m2": 2.46, "asymmetry": 0.09, "isotope": "2H", "quadrupole_coupling_size_MHz": 0.17, "highest_NQR_line_MHz": 0.131}, "H3": {"Vzz_1e21_V_per_m2": 2.62, "asymmetry": 0.09, "isotope": "2H", "quadrupole_coupling_size_MHz": 0.181, "highest_NQR_line_MHz": 0.14}, "H4": {"Vzz_1e21_V_per_m2": 1.65, "asymmetry": 0.01, "isotope": "2H", "quadrupole_coupling_size_MHz": 0.114, "highest_NQR_line_MHz": 0.086}, "P1": {"Vzz_1e21_V_per_m2": 4.48, "asymmetry": 0.42}, "P2": {"Vzz_1e21_V_per_m2": 4.7, "asymmetry": 0.4}, "O1": {"Vzz_1e21_V_per_m2": 6.73, "asymmetry": 0.01, "isotope": "17O", "quadrupole_coupling_size_MHz": 4.16, "highest_NQR_line_MHz": 1.25}, "O2": {"Vzz_1e21_V_per_m2": 8.26, "asymmetry": 0.06, "isotope": "17O", "quadrupole_coupling_size_MHz": 5.12, "highest_NQR_line_MHz": 1.53}, "O3": {"Vzz_1e21_V_per_m2": 10.7, "asymmetry": 0.71, "isotope": "17O", "quadrupole_coupling_size_MHz": 6.65, "highest_NQR_line_MHz": 1.85}, "O4": {"Vzz_1e21_V_per_m2": 11.0, "asymmetry": 0.74, "isotope": "17O", "quadrupole_coupling_size_MHz": 6.78, "highest_NQR_line_MHz": 1.87}, "O5": {"Vzz_1e21_V_per_m2": 8.08, "asymmetry": 0.15, "isotope": "17O", "quadrupole_coupling_size_MHz": 5.0, "highest_NQR_line_MHz": 1.49}, "O6": {"Vzz_1e21_V_per_m2": 6.72, "asymmetry": 0.04, "isotope": "17O", "quadrupole_coupling_size_MHz": 4.16, "highest_NQR_line_MHz": 1.25}}}, "ground_state": {"method": "r²SCAN", "program": "dft", "energy_above_hull_meV_per_atom": 4, "magnetic_order": "none"}, "notes_on_the_results": {"notes": ["Where the asymmetry is near 1, Vzz's sign and axis say little."]}, "run_times": {"this_property": ["r²SCAN single point with electric field gradients (56 atoms, 60 k-points): 19 s on 16 vCPUs (AMD EPYC)."]}}